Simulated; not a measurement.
{"step": "Si3H8* → SiH3SiHSiH3* + H*", "covered_by": "Cl*, 10 in the cell, or 8.5 a nm²", "face": "CoSi(100)", "about": "Part of a network of reactions for the thermal atomic layer deposition of CoSi on itself. The slab was cut from the crystal at rev-vdW-DF2's lattice (a = 4.419 Å), and is 7.5 Å thick, with its lowest 50% of atoms held and Co and Si outermost. In rev-vdW-DF2 it had the lowest surface energy, by only 1 to 3%, of 29 endings of 6 low-index faces that aren't polar, each in its smallest cell, at chemical potentials midway between those of the film's equilibria with its two neighbouring solids. In rev-vdW-DF2's tests of this slab with Cl, CO and an adatom, a finer k-mesh than the energies' moved an energy of adsorption by up to 0.008 eV (0.5%), a wider cell (where the site was the same) by 0.005 eV (0.3%), and more held layers by 0.01 eV (0.7%), where the percentages are of those energies' mean size. The clean slab has no moment in rev-vdW-DF2, but r²SCAN+rVV10 has a magnetic state that is 20 meV an atom lower, which isn't used.", "method": "Plane-wave PAW DFT in our DFT code. rev-vdW-DF2 made the structures and vibrations, from starts that learned potentials proposed, and r²SCAN+rVV10, optB88-vdW and RPBE are single points on those structures. optB88-vdW is close kin to rev-vdW-DF2, so their agreement shows little. RPBE has no dispersion, so it binds large fragments too weakly, to the slab and to each other. A star marks what is adsorbed. Energies are electronic, with no zero-point energy unless they say so. PET-MAD ran with D3 dispersion. The slab is Co48Si48, with its lowest 48 atoms held, in a cell of 1.17 nm² by 25 Å, with a dipole correction. Its k-mesh is 2×2 shifted for structures and 3×3 for energies, which are extrapolated from a Gaussian smearing of 0.2 eV. Each energy had a search for lower electronic states. rev-vdW-DF2's also tested for a magnet, and the other methods have spin only where it found one. In a bond or a structure the slab's atoms are marked (s) and the layer's (l), and z is from the slab's highest atom under the layer alone. Atoms count as bonded within 1.22 times the sum of their covalent radii plus 0.1 Å, and hollows of different stacking aren't told apart. Wavenumbers are with the slab held still, so by the reduced mass the stretch of a bond to one of its atoms is too low, by up to about half where that atom is much the lighter. The layer is held still too, so the stretch of a heavy atom's bond to one of its light atoms can be several times too low. The layer's copies are spectators, and whatever the equation names is added to them. Every structure has that same count, which stay whole on the slab but are arranged anew, and its energy is taken against the layer alone, as its own search arranged it, which needn't be the lowest way. What is added can squeeze the spectators into the rest of a small cell, which can cost more than on a wide face at this coverage. Only a metal atom that is added, bare or in a complex, may bond to spectators, and not if one of its ligands is their like. Any other bond to one counts as another species, and so as another step. Whether such a layer would form, or last at a process's temperature, isn't tested here. Each reactant and product is at its lowest found, in a cell of its own with the whole layer. But Si3H8* was sought by landing the free molecule, so a lower form may lie behind a barrier. A path may pass through such a form, and the values still count from the given one.", "the_layer_alone_in_rev-vdW-DF2": {"copies_by_their_bonds": {"Cl to 1 Co and 1 Si": 8, "Cl to 1 Si": 2}, "it_rebuilds_the_face": "It moves atoms of the slab by up to about 1.1 Å."}, "search": "The learned potential PET-MAD began 18 scans and 40 guesses with the bonds half made, tried tops in 80 further arrangements of the spectators, and refined the lowest. DFT tried 1 of its lowest paths, and a lower one may exist. Moves between sites, of the spectators too, are taken to be faster than the step.", "known_errors": ["Against 15 barriers of small molecules on Ru, Rh, Ir and NiAl, derived from measurements (three are those of functionals that match molecular beams, one of them RPBE), the mean absolute error was 0.41 eV (46% of the mean size) in rev-vdW-DF2, 0.50 (55%) in r²SCAN+rVV10, 0.35 (39%) in optB88-vdW and 0.16 (18%) in RPBE. On average rev-vdW-DF2 put the 7 from the gas 0.56 eV (77%) too low, the 5 splittings on the surface 0.29 eV (31%) too low and the 3 recombinations 0.28 eV (22%) too high. In rev-vdW-DF2, 29 differences between them of over 0.2 eV (0.87 on average) were 58% off, and 86% had the right sign. So rev-vdW-DF2 missed our pass mark (0.2 eV and 25%, with differences under 50% off and 85% right in sign). RPBE met it. Trends between faces are barely tested. No measured case had a halogen, a precursor or a large ligand, or was on Mo or a silicide.", "That check is of clean faces. Among spectators only two values were checked, water's binding among O on Ru and CO's barrier to burning among O on Rh (with 0.44 of a layer, against the measured 0.5), and the mean absolute error was 0.18 eV (20% of the mean size) in rev-vdW-DF2, 0.33 (37%) in r²SCAN+rVV10, 0.18 (21%) in optB88-vdW and 0.27 (30%) in RPBE. These are too few for a pass.", "A lower arrangement may exist. A fragment that is no step's reactant has seldom had such a start.", "Of 161 random states and tops on covered faces, a search twice as long from another seed found one lower by over 0.1 eV for 29 (18%), by 1.12 eV at most, and only a higher one for 25. It found one for 1 of the 2 that had none.", "In 14 random cases with no spin in the narrower cells, VASP's r²SCAN+rVV10 gave the saddles' heights over their two ends within 0.008 eV of this program's on average (1.0% of their mean size), and 0.04 eV at worst."], "outcome": "The top is a saddle that was converged on DFT's forces, with a negative curvature along its mode. DFT relaxations from its two sides gave the structures before and after it. Those could stop at 0.05 eV/Å, so either may be a shelf and no true minimum.", "top_above_the_reactants_eV": {"covered": {"rev-vdW-DF2": 1.36, "r²SCAN+rVV10": 1.28, "optB88-vdW": 1.76, "RPBE": 2.66, "range": "1.38 eV, 78% of their mean size (0.48 eV without RPBE)"}, "clean": {"rev-vdW-DF2": 0.29, "r²SCAN+rVV10": 0.31, "optB88-vdW": 0.31, "RPBE": 0.31}}, "top_above_the_free_molecule_eV": {"covered": {"rev-vdW-DF2": 0.96, "r²SCAN+rVV10": 0.88, "optB88-vdW": 1.2, "RPBE": 2.89, "range": "2.01 eV, 136% of their mean size (0.32 eV without RPBE)", "signs": "agree"}, "clean": {"rev-vdW-DF2": -3.18, "r²SCAN+rVV10": -3.7, "optB88-vdW": -2.84, "RPBE": -1.79}}, "top_above_the_products_eV": {"covered": {"rev-vdW-DF2": 1.11, "r²SCAN+rVV10": 1.29, "optB88-vdW": 0.86, "RPBE": 0.78, "range": "0.51 eV, 50% of their mean size (0.43 eV without RPBE)"}, "clean": {"rev-vdW-DF2": 0.7, "r²SCAN+rVV10": 0.73, "optB88-vdW": 0.62, "RPBE": 0.69}}, "reaction_energy_eV": {"covered": {"rev-vdW-DF2": 0.26, "r²SCAN+rVV10": -0.01, "optB88-vdW": 0.9, "RPBE": 1.88, "range": "1.89 eV, 248% of their mean size (0.91 eV without RPBE)", "signs": "too near zero to tell"}, "clean": {"rev-vdW-DF2": -0.41, "r²SCAN+rVV10": -0.42, "optB88-vdW": -0.3, "RPBE": -0.38}}, "rise_of_the_top_from_the_clean_face_eV": {"rev-vdW-DF2": 4.14, "r²SCAN+rVV10": 4.58, "optB88-vdW": 4.04, "RPBE": 4.68, "range": "0.64 eV, 15% of their mean size (0.54 eV without RPBE)", "signs": "agree"}, "rates": {"about": "By transition-state theory, at kT/h over the highest in free energy of the top and the two sides, with no tunnelling, diffusion or count of equivalent paths. Where two fragments meet, a constant is per site, and is to be multiplied by both coverages. The adsorbate's atoms vibrate harmonically on a rigid slab, with imaginary modes and those under 50 cm⁻¹ raised to that, which understates the entropy of what is loosely bound. They leave out the layer's own vibrations and the entropy of its arrangements.", "°C": [200, 300, 400], "forward": {"rev-vdW-DF2_zero_point_change_to_the_top_eV": -0.03, "rev-vdW-DF2_prefactor_over_the_top_at_300_°C_per_s": "3.0e+10", "log10_rate_constant_per_s": {"rev-vdW-DF2": [-3.7, -1.2, 0.5], "r²SCAN+rVV10": [-2.7, -0.5, 1.2], "optB88-vdW": [-7.9, -4.7, -2.5], "RPBE": [-17.4, -12.6, -9.2], "range": [14.7, 12.1, 10.4], "range_without_RPBE": [5.2, 4.2, 3.7]}}, "backward": {"rev-vdW-DF2_zero_point_change_to_the_top_eV": -0.07, "rev-vdW-DF2_prefactor_over_the_top_at_300_°C_per_s": "1.1e+14", "log10_rate_constant_per_s": {"rev-vdW-DF2": [2.9, 5.0, 6.4], "r²SCAN+rVV10": [1.0, 3.4, 5.1], "optB88-vdW": [5.6, 7.2, 8.3], "RPBE": [6.4, 7.8, 8.9], "range": [5.4, 4.4, 3.8], "range_without_RPBE": [4.6, 3.8, 3.2]}}, "from_the_gas": {"about": "Of an ideal gas that is trapped at every collision, and then either leaves or takes this step, on 15 sites a nm². It assumes a free way to where the path begins, which may be a ready hole in the layer, so the real chance may be orders of magnitude lower.", "collisions_per_site_and_s_at_10_Pa": [8400.0, 7600.0, 7000.0], "log10_chance_per_collision_if_the_way_in_is_free": {"rev-vdW-DF2": [-16.2, -14.3, -12.9], "r²SCAN+rVV10": [-15.4, -13.6, -12.4], "optB88-vdW": [-18.8, -16.4, -14.8], "RPBE": [-36.8, -31.3, -27.4], "range": [21.4, 17.7, 15.0], "range_without_RPBE": [3.4, 2.8, 2.4]}}}, "in_rev-vdW-DF2": {"apart": {"Si3H8*": "it lies clear of the slab", "H*": "H to 2 Co", "SiH3SiHSiH3*": "Si to 1 Co and 1 Si; H to 1 Co (×2); Si to 2 Co and 2 Si"}, "along_the_path": {"before": {"eV_against_the_top_on_the_structures_mesh": -0.72, "parting_Si5–H7_Å": 1.57, "bonded": "no bond to the slab"}, "top": {"eV_against_the_top_on_the_structures_mesh": 0.0, "parting_Si5–H7_Å": 2.3, "bonded": "Si to 1 Co; H to 1 Co"}, "after": {"eV_against_the_top_on_the_structures_mesh": -0.01, "parting_Si5–H7_Å": 2.48, "bonded": "Si to 1 Co; H to 2 Co"}}, "at_the_top": {"bonds_to_the_slab_Å": {"Si5–Co(s)": [2.4], "H7–Co(s)": [1.55]}, "own_bonds_Å": {"Si1–H2": 1.49, "Si1–H3": 1.49, "Si1–H4": 1.5, "Si1–Si5": 2.37, "Si5–H6": 1.5, "Si5–Si8": 2.4, "Si8–H9": 1.49, "Si8–H10": 1.5, "Si8–H11": 1.5}, "bader_charge_e": 0.03, "bader_charges_e": {"Si1": 1.94, "Si5": 0.75, "Si8": 1.94}, "work_function_eV": {"the_layer_alone": 5.66, "with_it": 5.87}, "wavenumbers_cm-1": "412i 59 88 101 128 145 170 199 302 355 372 405 444 490 497 502 554 630 674 833 855 904 918 926 947 1627 2106 2112 2124 2133 2142 2155 2157", "to_the_nearest_spectators_Å": ["H6–Cl(l) 2.56", "Si8–Cl(l) 3.13", "H6–Cl(l) 3.15"], "structure_Å": "Si1 0.00 0.00 3.30; H2 -1.40 0.48 3.50; H3 0.02 -1.49 3.26; H4 0.81 0.42 4.49; Si5 1.21 1.19 1.64; H6 2.56 0.65 2.02; H7 1.10 2.67 -0.11; Si8 0.95 3.18 2.96; H9 0.57 4.44 2.26; H10 2.22 3.40 3.73; H11 -0.14 2.89 3.94; Co(s) 1.21 1.26 -0.76; Cl(l) 4.86 1.60 1.41; Cl(l) 3.01 4.56 1.05; Cl(l) 4.30 -1.89 1.36"}}, "notes": ["Si3H8* is bound differently on the clean face (Si to 1 Co; H to 1 Co (×3); Si to 1 Co and 1 Si (×2)), so the two faces' values are of unlike states.", "The clean face's top is no saddle.", "In RPBE the reactant lies above the free molecule at this structure, so barriers and rates from that state mean little there."], "doubts": ["Some of these results are doubtful; see the notes after them."], "notes_on_the_results": {"doubts": ["Si3H8*, with the layer, moves an atom of the slab by about 1.15 Å, so it doesn't simply lie on the face as that was cut.", "On PET-MAD 45 of 112 starts of Si3H8* broke up, so it may split where it reaches the slab, as most of those starts put it in a ready hole in the layer. Its state is only the lowest that stayed whole.", "In rev-vdW-DF2 2 of 4 starts of Si3H8* on the clean face didn't stay as they were. The lowest of those became SiH3SiH2SiH2* + H*, 0.19 eV above the given state, which may be short-lived.", "On PET-MAD 58 of 112 starts of Si3H8* on the clean face broke up, so it may split as it lands. Its state is only the lowest that stayed whole.", "H*, with the layer, moves an atom of the slab by about 1.17 Å, so it doesn't simply lie on the face as that was cut.", "SiH3SiHSiH3*, with the layer, moves an atom of the slab by about 1.61 Å, so it doesn't simply lie on the face as that was cut.", "The top, with the layer, moves an atom of the slab by about 1.11 Å, so it doesn't simply lie on the face as that was cut.", "In rev-vdW-DF2 the minimum just after the top is shallow, and lies about 1.10 eV above the products' own states. The way on from there wasn't followed, so the barrier may be too low."]}, "run_times": ["a search for a fragment's layers with the learned potential PET-MAD (114 atoms): 3,923 s on 16 vCPUs (AMD EPYC).", "anneals by molecular dynamics, and relaxations with a learned potential, and not DFT (106 atoms): 85 s on one shared H100.", "relaxations with a learned potential, and not DFT (106 atoms): 1 s on one shared H100.", "rev-vdW-DF2 relaxation of a slab in our DFT code, 5 runs (106 atoms): 100 to 182 s each on 16 vCPUs (AMD EPYC).", "rev-vdW-DF2 single point on a slab in our DFT code, with a search for lower electronic states, 3 runs (106 to 117 atoms): 36 to 604 s each on 16 vCPUs (AMD EPYC).", "a search for a fragment's poses with the learned potential PET-MAD (107 atoms): 1,563 s on 16 vCPUs (AMD EPYC).", "a search for a step's saddles with the learned potential PET-MAD, 2 runs (107 to 117 atoms): 1,077 to 4,675 s each on 16 vCPUs (AMD EPYC, Intel Xeon).", "a search for a fragment's poses among spectators with the learned potential PET-MAD (117 atoms): 1,541 s on 16 vCPUs (Intel Xeon).", "rev-vdW-DF2 search for a saddle and its ends in our DFT code, with the learned potential PET-MAD choosing the steps (117 atoms): 647 s on 16 vCPUs (AMD EPYC).", "r²SCAN+rVV10 single point on a slab in our DFT code, with a search for lower electronic states, 2 runs (106 to 117 atoms): 188 to 252 s each on 16 vCPUs (AMD EPYC).", "optB88-vdW single point on a slab in our DFT code, with a search for lower electronic states, 2 runs (106 to 117 atoms): 56 to 104 s each on 16 vCPUs (AMD EPYC, Intel Xeon).", "RPBE single point on a slab in our DFT code, with a search for lower electronic states, 2 runs (106 to 117 atoms): 43 to 47 s each on 16 vCPUs (AMD EPYC).", "rev-vdW-DF2 force constants of an adsorbate by finite differences in our DFT code, 2 runs (117 atoms): 479 to 1,333 s each on 16 vCPUs (AMD EPYC, Intel Xeon)."]}